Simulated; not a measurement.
{"formula": "Sr2Pd2Ge", "space_group": "C2/c", "property": "optical response and colour of a metal", "method": {"name": "r²SCAN", "program": "dft", "known_error": "In our tests on 21 metals, its reflectance near 633 nm missed the measured one by 4 percentage points in the median, but by 19 to 28 in copper, TiN and AuAl₂, and in an earlier test by 38 in VN."}, "notes": ["The spectrum is that of independent particles, without local fields or spin–orbit coupling. The free electrons' damping isn't calculated, but taken as 0.1 eV. The transitions between bands are smeared by 0.1 eV, and their lifetimes, which would smooth peaks and dips, are left out.", "A reflectance is a flat surface's at normal incidence, and the colour is that of its mirror reflection in daylight. They and ε are means over polarisations. The film is free-standing and has that mean ε, and the sunlight is AM1.5G. The sphere is far smaller than the wavelength, and a value for a range is a mean over photon energy.", "The lowest plasmon is taken as the first energy at which ε₁ rises through zero with an ε₂ under 2, or under 5 if that zero is sharp. The strongest peak of energy loss can lie far higher. Over 8 eV ε₁ often grazes zero, so the plasmon can be many eV wide, and another zero could have counted. Its energy hasn't been tested against measurement."], "caution": "The crystal's structure or ground state is in some doubt; see the notes after the results.", "values": {"unscreened_plasma_energy_of_free_electrons_eV": 2.68, "least_unscreened_plasma_energy_over_polarisations_eV": 2.18, "polarisation_of_plasmon_and_onset": "in the direction in which the crystal conducts best", "lowest_plasmon_eV": 11.07, "interband_onset_eV": null, "reflectance_percent": {"450 nm": 46, "550 nm": 54, "633 nm": 56, "650 nm": 56}, "permittivity_at_633_nm": {"ε1": -1.9, "ε2": 14}, "interband_ε2": {"0.5 eV": 50, "0.75 eV": 25, "1 eV": 23, "1.25 eV": 22, "1.5 eV": 17, "2 eV": 14, "3 eV": 7.1, "5 eV": 5.7}, "plasmonic_quality_−ε1/ε2_at_633_nm": 0.13, "colour_CIELAB": {"L*": 79, "a*": -1, "b*": 8, "C*": 8}, "sunlight_absorbed_by_an_opaque_piece_percent": 47, "daylight_through_a_10_nm_film_percent": 35, "width_of_hyperbolic_range_eV": 0.0, "absorption_of_a_small_sphere_in_water_um2_per_um3": {"400 to 700 nm": 27, "700 to 1350 nm": 5.5}, "mean_interband_ε2_from_800_to_2500_nm": 24}, "structure": {"cell": {"a": 9.998, "b": 5.892, "c": 8.265, "beta": 102.19}, "sites": [["Sr", "8f", 0.152, 0.1302, 0.1517], ["Pd", "8f", 0.123, 0.3724, 0.5014], ["Ge", "4e", 0, 0.613, 0.25]], "relaxed_in": "r²SCAN", "starting_structure": "a calculated one from the Alexandria database"}, "ground_state": {"method": "r²SCAN", "program": "dft", "energy_above_hull_meV_per_atom": 45, "magnetic_order": "none"}, "notes_on_the_results": {"notes": ["The free electrons' plasma energy is 2.68 eV (3.4 at 9° from c, 2.2 nearly perpendicular to the bc plane and 2.2 along b). The plasmon is given for light polarised in the direction in which the crystal conducts best. That polarisation's ε₁ first rises through zero at 3.39 eV, but with an ε₂ of 4.0 that is too damped to count as a plasmon. With such a loss a zero counts only if its width is under a fifth of its energy, and this one's width is 1.00 eV. The lowest zero that is sharp, or has little loss, is the plasmon at 11.07 eV.", "Up to 8 eV, the mean ε₂ of the transitions between bands has a local peak of 7.8 at 4.6 eV. For light polarised in the direction in which the crystal conducts best, the ε₂ of the transitions between bands is already over 1 at 0.3 eV, the lowest energy that is looked at, so no onset is given. A clear window, in which it stays under 1 just above the plasmon, is looked for only where the plasmon lies under 5 eV.", "At 633 nm, by axis, ε is −13 + 9.8i at 6° from c, 3.5 + 18i along b and 4.1 + 16i nearly perpendicular to the bc plane. Depending on the polarisation, the reflectance runs from 46 to 75%, a contrast of 29 points.", "The absorption of a small sphere of it in water has no strong, clear peak between 0.5 and 5 eV, but rises to 81 μm² per μm³ by 5 eV. The sphere's plasmon needs ε₁ near −3.5 and a small ε₂.", "From 0.70 eV to 2.55 eV, ε₁ is negative for one polarisation and positive for another, and that is the widest of several such stretches. But to count as hyperbolic it has to be larger in size than ε₂ in both, and no such range is 0.05 eV wide. Within that stretch it comes nearest at 1.40 eV, where ε is −24 + 27i at 5° from c and 11 + 13i along b.", "The remaining notes are on the crystal's structure and ground state.", "The crystal lies 45 meV per atom above another structure of this formula, one built by analogy with a form of Ca₂Pd₂Ge, in space group Fdd2."]}, "run_times": {"this_property": ["r²SCAN single point with independent-particle optics (10 atoms, 240 k-points, 178 bands, k·p interpolation between the k-points): 3.9 min on 4 vCPUs (Intel Xeon)."]}}